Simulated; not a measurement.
{"formula": "Tl2ZnSnS4", "space_group": "I-42m", "property": "spin–orbit splittings at the band edges", "method": {"name": "r²SCAN with spin–orbit coupling", "program": "dft", "known_error": "In our tests on 11 semiconductors with no atom heavier than tellurium, r²SCAN's split-off energies were typically 5% under the measured ones (in Carrier and Wei, arXiv:cond-mat/0403409), while its gaps are usually too narrow, and its spin splittings have had only one test against measurement (Sakano et al., arXiv:1205.3005)."}, "notes": ["The bands, and so the gap, were made self-consistent with spin–orbit coupling, with no atom moved.", "Coordinates of k are in the reciprocal axes of the conventional cell.", "The remaining notes are on the crystal's structure and ground state.", "Without spin–orbit coupling, a narrow gap in r²SCAN+rVV10 of a compound of Sb, Te, Hg or Tl can be too wide as well as too narrow.", "With spin–orbit coupling a gap in r²SCAN+rVV10 is usually too narrow, so it needn't be nearer the real one than the gap without."], "values": {"r²SCAN_gap_without_the_coupling_eV": 1.04, "r²SCAN_gap_with_the_coupling_eV": 0.81, "valence_top_at": "zone-boundary point k = (1, 0, 0)", "conduction_bottom_at": "zone-boundary point k = (1, 0, 0)", "valence_spin_splitting_meV": 0, "valence_spin_splitting_coefficient_α_eV_Å": "under 0.05", "conduction_spin_splitting_meV": 0, "conduction_spin_splitting_coefficient_α_eV_Å": 0.09}, "structure": {"cell": {"a": 7.788, "c": 6.404}, "sites": [["Tl", "4c", 0, 0.5, 0], ["Zn", "2a", 0, 0, 0], ["Sn", "2b", 0, 0, 0.5], ["S", "8i", 0.1624, 0.1624, 0.2465]], "relaxed_in": "r²SCAN+rVV10", "starting_structure": "a calculated one, made by putting other elements into a structure from the Materials Project or the Crystallography Open Database and relaxing it with the learned potential PET-OMat"}, "ground_state": {"method": "r²SCAN+rVV10", "program": "dft", "energy_above_hull_meV_per_atom": 30, "magnetic_order": "none"}, "notes_on_the_results": {"notes": ["Without the coupling, neither edge is a threefold level that lies clear of the other bands, so no split-off energy is given.", "Spins at the valence edge: the band's two branches lie within 1 meV of each other. Near the zone-boundary point k = (1, 0, 0) they have no splitting that is linear in k, or one with a coefficient under 0.05 eV Å.", "Spins at the conduction edge: the band's two branches lie within 1 meV of each other. Near the zone-boundary point k = (1, 0, 0) they part by 2αk, with a linear coefficient α of 0.09 eV Å across [0 0 1] and next to nothing along it. The spins turn the opposite way to k as k goes round the point, in Dresselhaus's pattern. Their component along any one axis makes up at most 50% of their squared length, with each direction of k weighted by its splitting squared. Rashba's pattern makes up 0% of the spins' squared length, with the same weights."]}, "run_times": {"this_property": ["r²SCAN single point, 2 runs (8 atoms): 15 s (45 k-points) and 18 s (192 k-points) on 4 vCPUs.", "r²SCAN single point with band energies, 2 runs (8 atoms, 45 k-points): 7 s (bands at 36 k-points) and 9 s (bands at 3 k-points) on 4 vCPUs (Intel Xeon).", "r²SCAN+SOC single point with band energies (8 atoms, 45 k-points, with a search for the band edges over many further k-points): 24 s on 16 vCPUs (Intel Xeon).", "Together these used 9.7 vCPU-minutes."]}}